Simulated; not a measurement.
{"formula": "Y4N2S3", "space_group": "Pnnm", "property": "band gap", "method": {"name": "HSE06, without phonons or spin–orbit coupling, but for the values that name the coupling", "program": "dft", "known_error": "In our tests on 150 semiconductors to which it gave 1 to 4 eV, HSE06 missed the measured gap by 0.3 eV on average, and was up to about 1 eV too narrow in ionic ones."}, "notes": ["HSE06's band edges were sought on its k-mesh, at points where the ground state's bands lie at or near their edges, and where its own levels pointed to a narrower gap. So a place that symmetry doesn't fix is usually taken from those bands, and is only rough.", "Coordinates of k are in the reciprocal axes of the conventional cell."], "values": {"band_gap_eV": 2.12, "gap_type": "indirect", "valence_top_at": "zone-boundary point k = (0.5, 0.5, 0.5)", "conduction_bottom_at": "Γ", "least_direct_gap_eV": 2.45, "least_direct_gap_at": "near k = (0, 0, 0.04)", "band_gap_with_spin_orbit_eV": 2.12}, "structure": {"cell": {"a": 6.567, "b": 14.654, "c": 3.807}, "sites": [["Y", "4g", 0.213, 0.4366, 0], ["Y", "4g", 0.2849, 0.1552, 0], ["N", "4g", 0.1231, 0.5835, 0], ["S", "2a", 0, 0, 0], ["S", "4g", 0.2974, 0.7972, 0]], "relaxed_in": "r²SCAN", "starting_structure": "a calculated one from the Materials Project"}, "ground_state": {"method": "r²SCAN", "program": "dft", "energy_above_hull_meV_per_atom": 42, "band_gap_eV": 1.5, "magnetic_order": "none"}, "notes_on_the_results": {"notes": ["Spin–orbit coupling doesn't change the gap in r²SCAN on this structure, and so is taken not to change HSE06's.", "The remaining notes are on the crystal's structure and ground state.", "The crystal lies 42 meV per atom above another structure of this formula, one from the Materials Project in space group C2/m."]}, "run_times": {"this_property": ["HSE06 single point with band energies (18 atoms, 40 k-points, bands at 7 k-points): 32 s on 16 vCPUs (AMD EPYC).", "r²SCAN+SOC single point with band energies (18 atoms, 24 k-points, with a search for the band edges over many further k-points): 24 s on 16 vCPUs (AMD EPYC).", "Together these used 15 vCPU-minutes.", "Of these, the runs added for a study of the band edges with spin–orbit coupling (methods run: r²SCAN+SOC) used 6.4 vCPU-minutes.", "A calculation may also rest on runs that weren't added for it."]}}